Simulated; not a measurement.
{"formula": "MgZn2Se3", "space_group": "Cc", "property": "point defect", "of": {"defect": "Se vacancy", "site": ["Se", "4a", 0.3861, 0.0824, 0.1296]}, "method": {"name": "DD-RSH-CAM supercell at one k-point, with the atoms held where r²SCAN left them after a search in PBEsol, and corrected for its size", "program": "VASP 6.6.1, with our DFT code for the band gap and the permittivities, and pydefect 0.10.1 for the correction", "known_error": "Seven anion vacancies' levels were 0.2 eV from measured ones on average."}, "notes": ["Only the nearest neighbours are listed, so longer bonds may be left out.", "The remaining notes are on the crystal's structure and ground state.", "The gap in r²SCAN is typically 20 to 30% too narrow, by our tests."], "caution": "Some of these results are doubtful; see the notes after them.", "structure": {"cell": {"a": 7.051, "b": 12.238, "c": 7.042, "beta": 109.34}, "sites": [["Mg", "4a", 0, 0.0856, 0], ["Zn", "4a", 0.0007, 0.2527, 0.5005], ["Zn", "4a", 0.0019, 0.4172, 0.0005], ["Se", "4a", 0.37, 0.411, 0.1162], ["Se", "4a", 0.3714, 0.2432, 0.629], ["Se", "4a", 0.3861, 0.0824, 0.1296]], "relaxed_in": "r²SCAN", "starting_structure": "a calculated one from the Alexandria database"}, "values": {"host_band_gap_eV": 3.52, "stable_charges": [2, 0, -1, -2], "transition_levels": [{"charges": "+2/0", "above_valence_band_eV": 2.09, "below_conduction_band_eV": 1.43}, {"charges": "0/-1", "above_valence_band_eV": 3.32, "below_conduction_band_eV": 0.2}, {"charges": "-1/-2", "above_valence_band_eV": 3.38, "below_conduction_band_eV": 0.14}]}, "ground_state": {"method": "r²SCAN", "program": "our DFT code", "energy_above_hull_meV_per_atom": 13, "magnetic_order": "none"}, "notes_on_the_results": {"notes": ["Charges from +2 to −2 were calculated, in a supercell of 48 atoms whose images lie 10.8 Å apart. There, at one mean-value k-point, away from Γ, VASP relaxed 16 defect structures with PBEsol, and then, with r²SCAN, the best at each charge that the defect held. A relaxation stops, often at its first step in the second functional, once it is predicted to gain under 4 meV more in the first or 8 meV in the second, and that gain is counted. One that runs out of steps may have up to 50 meV left. The size correction (after Kumagai and Oba) uses a static permittivity of 8.4 to 8.5 by axis. Of three sites it is on the one that is lowest at a charge of +2, by 0.01 and 0.20 eV in PBEsol. Its other charges were started only there, and on another site its levels may differ.", "VASP then ran DD-RSH-CAM on five of the defect's structures and on the perfect cell, with the atoms held. Those are the states that were stable in r²SCAN or might become so, and the hybrid hasn't tested any other charge. The valence-band top is the perfect cell's highest level, moved by r²SCAN's step from its k-point to the true top, and the gap of 3.5 eV is DD-RSH-CAM's by our DFT code. DD-RSH-CAM's share of exact exchange falls from 100% at short range to 18% at long range, which is the inverse of the crystal's electronic permittivity, and is half way between at 0.4 Å.", "As the Fermi level rises through the gap, the defect's charge goes from +2 to 0, then −1, then −2. (+2/0) lies 2.09 eV above the valence-band top and 1.43 eV below the conduction-band bottom. It takes more than one electron at once (negative U), and there the charge +1 lies 0.31 eV higher. (0/−1) lies 3.32 eV above the valence-band top and 0.20 eV below the conduction-band bottom. (−1/−2) lies 3.38 eV above the valence-band top and 0.14 eV below the conduction-band bottom.", "Counting from the valence-band top, the study from r²SCAN's energies, in HSE06's gap of 2.8 eV, has (+2/0) at 1.59 eV; (0/−2) at 2.67 eV. That puts (+2/0) 1.19 eV and (0/−2) 0.12 eV below HSE06's conduction-band bottom.", "At a charge of +2, its 3 nearest Zn (at first 2.46 Å away) move about 0.6 Å outwards, and its nearest Mg (at first 2.57 Å away) moves about 0.65 Å outwards. At a charge of 0, its 3 nearest Zn (at first 2.46 Å away) move by up to 0.6 Å outwards and 0.6 Å inwards, and its nearest Mg (at first 2.57 Å away) moves about 0.35 Å inwards. At a charge of −1, with one unpaired electron and 64% of the atoms' spin on three Zn, one Zn atom nearby moves 1.3 Å towards the site, and then has 3 Se at 2.60 to 3.12 Å, 2 Zn at 2.66 to 2.82 Å and 1 Mg at 3.05 Å. At a charge of −2, one Zn atom nearby moves 1.5 Å towards the site, and then has 2 Zn at 2.42 to 2.67 Å, 1 Se at 2.63 Å and 1 Mg at 2.91 Å.", "That near the conduction-band bottom, and at so high a charge, (−1/−2) may not lie in the gap at all, given the error of the correction for the cell's size.", "The charge −1 is stable by only 0.03 eV, which is within this method's error, so it may not be stable at all."]}, "run_times": {"this_property": ["Our DFT code, r²SCAN DFPT permittivity and Born charges with their ground state (12 atoms, 60 k-points, 5×5×5 k-mesh for the density and further k-points of its own for the field's response): 1.7 min on 16 vCPUs (Intel Xeon).", "Our DFT code, RPA@r²SCAN dielectric matrix at one q-point with its ground state (12 atoms, 3 k-points, 1,196 empty bands, 150 eV screening cutoff): 59 s on 16 vCPUs (AMD EPYC).", "Our DFT code, DD-RSH-CAM single point (12 atoms, 36 k-points): 2.3 min on 16 vCPUs (Intel Xeon).", "Our DFT code, r²SCAN single point (12 atoms, 36 k-points): 13 s on 4 vCPUs (AMD EPYC).", "Our DFT code, HSE06 single point (12 atoms, 36 k-points): 69 s on 16 vCPUs (AMD EPYC).", "Our DFT code, r²SCAN single point with band energies (12 atoms, 4×4×4 k-mesh, bands at 4 k-points): 18 s on 4 vCPUs (AMD EPYC).", "Our DFT code, r²SCAN DFPT Γ-point phonons, permittivity and Born charges with their ground state (12 atoms, 60 k-points, 5×5×5 k-mesh for the density and further k-points of its own for the field's response): 1.8 min on 16 vCPUs (AMD EPYC).", "pydefect, finite-size charge corrections, 20 runs: 2 to 4 s each on 4 vCPUs, summing to 45 s.", "Its runs, timed or not, include those on the perfect crystal, and the semilocal search for the defect's structures."]}}